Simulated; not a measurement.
{"step": "CH* → C* + H*", "face": "Co(0001)", "about": "Part of a network of reactions for the thermal atomic layer deposition of Co on itself. The slab was cut from the crystal at rev-vdW-DF2's lattice (a = 2.478, c = 4.003 Å), and is 6.0 Å thick, with its lowest 50% of atoms held. It's a magnet in rev-vdW-DF2, with up to 1.7 μB on an atom, and the learned potentials that proposed its structures take no spin. In rev-vdW-DF2's tests of this slab with Cl, CO and an adatom, a finer k-mesh than the energies' moved an energy of adsorption by up to 0.02 eV (1.2%), a wider cell (where the site was the same) by 0.01 eV (0.7%), and more held layers by 0.02 eV (0.9%), where the percentages are of those energies' mean size. r²SCAN+rVV10 makes the clean slab a stronger magnet than rev-vdW-DF2 does (1.80 μB an atom against 1.67), and can stand apart on it: counted from CH₄ and H₂, it puts a C atom 0.67 eV higher, against at most 0.13 on the pure metals without spin.", "method": "Plane-wave PAW DFT in our DFT code. rev-vdW-DF2 made the structures and vibrations, from starts that learned potentials proposed, and r²SCAN+rVV10, optB88-vdW and RPBE are single points on those structures. optB88-vdW is close kin to rev-vdW-DF2, so their agreement shows little, and RPBE has no dispersion, so it binds large fragments too weakly. A star marks what is adsorbed. Each fragment is alone in its cell on a clean face, where a film that grows is crowded and rough. Energies are electronic, with no zero-point energy unless they say so. The slab is Co64, with its lowest 32 atoms held, in a cell of 0.85 nm² by 22.5 Å, with a dipole correction. Its k-mesh is 2×2 shifted for structures and 3×3 shifted for energies, which are extrapolated from a Gaussian smearing of 0.2 eV. Each energy had a search for lower electronic states. rev-vdW-DF2's also tested for a magnet, and the other methods have spin only where it found one. Wavenumbers are with the slab held still, so by the reduced mass the stretch of a bond to one of its atoms is too low, by up to about half where that atom is much the lighter. Reactants and products are each at their lowest found, and apart, from runs that aren't among those timed here. Atoms count as bonded within 1.22 times the sum of their covalent radii plus 0.1 Å, and hollows of different stacking aren't told apart.", "search": "The learned potential PET-MAD began 18 scans and 40 guesses with the bonds half made, and refined the lowest, which it also tried at 24 other places. Another learned potential climbed from 32 copies of the lowest tops. DFT tried 2 of the lowest paths, and a lower one may exist. Moves between sites and conformers are taken to be faster than the step. One calculator jumped between all these structures, which is the likely cause of any warning on its trajectory's energy.", "known_errors": ["Against 15 barriers of small molecules on Ru, Rh, Ir and NiAl, derived from measurements (three are those of functionals that match molecular beams, one of them RPBE), the mean absolute error was 0.41 eV (46% of the mean size) in rev-vdW-DF2, 0.50 (55%) in r²SCAN+rVV10, 0.35 (39%) in optB88-vdW and 0.16 (18%) in RPBE. On average rev-vdW-DF2 put the 7 from the gas 0.56 eV (77%) too low, the 5 splittings on the surface 0.29 eV (31%) too low and the 3 recombinations 0.28 eV (22%) too high. In rev-vdW-DF2, 29 differences between them of over 0.2 eV (0.87 on average) were 58% off, and 86% had the right sign. So rev-vdW-DF2 missed our pass mark (0.2 eV and 25%, with differences under 50% off and 85% right in sign). RPBE met it. Trends between faces are barely tested. No measured case had a halogen, a precursor or a large ligand, or was on Mo or a silicide.", "A random 162 steps were searched again on PET-MAD alone, about three times as hard and from another seed. In rev-vdW-DF2 its top was over 0.1 eV lower (about 14% of a typical barrier) in 24, and that much higher in 11. Only 10 of the lower ones were converged saddles that lead to the products, and those were at most 0.5 eV lower.", "As a test of the program alone, VASP made r²SCAN+rVV10 single points on the same structures for 1099 steps of smaller fragments without spin. Its barriers differed from our DFT code's by a mean 0.004 eV (0.6% of their mean size), and by at most 0.03."], "outcome": "The top is a saddle that was converged on DFT's forces, with a negative curvature along its mode. DFT relaxations from its two sides gave the structures before and after it. Those could stop at 0.05 eV/Å, so either may be a shelf and no true minimum.", "top_above_the_reactants_eV": {"rev-vdW-DF2": 1.03, "r²SCAN+rVV10": 1.22, "optB88-vdW": 1.09, "RPBE": 1.2, "range": "0.19 eV, 17% of their mean size (0.19 eV without RPBE)"}, "reaction_energy_eV": {"rev-vdW-DF2": 0.28, "r²SCAN+rVV10": 0.4, "optB88-vdW": 0.33, "RPBE": 0.44, "range": "0.16 eV, 44% of their mean size (0.12 eV without RPBE)", "signs": "agree"}, "rates": {"about": "By transition-state theory, at kT/h over the highest in free energy of the top and the two sides, with no tunnelling, diffusion or count of equivalent paths. Where two fragments meet, a constant is per site, and is to be multiplied by both coverages. The adsorbate's atoms vibrate harmonically on a rigid slab, with imaginary modes and those under 50 cm⁻¹ raised to that, which understates the entropy of what is loosely bound.", "°C": [200, 300, 400], "forward": {"rev-vdW-DF2_zero_point_change_to_the_top_eV": -0.12, "rev-vdW-DF2_prefactor_over_the_top_at_300_°C_per_s": "1.2e+13", "log10_rate_constant_per_s": {"rev-vdW-DF2": [3.3, 5.1, 6.3], "r²SCAN+rVV10": [1.3, 3.4, 4.9], "optB88-vdW": [2.7, 4.5, 5.9], "RPBE": [1.6, 3.6, 5.1], "range": [2.0, 1.7, 1.4], "range_without_RPBE": [2.0, 1.7, 1.4]}}, "backward": {"rev-vdW-DF2_zero_point_change_to_the_top_eV": -0.05, "rev-vdW-DF2_prefactor_over_the_top_at_300_°C_per_s": "1.7e+13", "log10_rate_constant_per_s": {"rev-vdW-DF2": [5.6, 7.0, 8.0], "r²SCAN+rVV10": [4.9, 6.4, 7.5], "optB88-vdW": [5.5, 7.0, 8.0], "RPBE": [5.6, 7.0, 8.0], "range": [0.7, 0.6, 0.5], "range_without_RPBE": [0.7, 0.6, 0.5]}}}, "in_rev-vdW-DF2": {"apart": {"CH*": "C to 3 Co", "C*": "C to 3 Co", "H*": "H to 3 Co"}, "along_the_path": {"before": {"eV_against_the_top_on_the_structures_mesh": -1.02, "parting_C1–H2_Å": 1.1, "bonded": "C to 3 Co"}, "top": {"eV_against_the_top_on_the_structures_mesh": 0.0, "parting_C1–H2_Å": 1.66, "bonded": "C to 3 Co; H to 1 Co"}, "after": {"eV_against_the_top_on_the_structures_mesh": -0.73, "parting_C1–H2_Å": 2.94, "bonded": "C to 3 Co; H to 3 Co"}}, "at_the_top": {"bonds_to_the_slab_Å": {"C1–Co(s)": [1.77, 1.79, 1.79], "H2–Co(s)": [1.52]}, "bader_charge_e": -0.62, "bader_charges_e": {"C1": -0.59, "H2": -0.03}, "work_function_eV": {"clean": 5.21, "with_it": 5.22}, "d_band_centre_of_the_bonded_atoms_when_clean_eV": -1.39, "moment_of_the_cell_μB": {"clean": 106.89, "with_it": 104.26}, "largest_move_of_a_slab_atom_Å": 0.1, "wavenumbers_cm-1": "826i 284 460 509 569 1801", "structure_Å": "C1 0.00 0.00 1.01; H2 -0.02 1.57 1.56; Co(s) -1.29 -0.79 0.06; Co(s) 1.30 -0.78 0.05; Co(s) 0.01 1.48 0.04"}}, "run_times": ["a search for a fragment's poses with the learned potential PET-MAD (66 atoms): 79 s on 16 vCPUs (AMD EPYC).", "a search for a step's saddles with the learned potential PET-MAD (66 atoms): 375 s on 16 vCPUs (Intel Xeon).", "rev-vdW-DF2 search for a saddle and its ends in our DFT code, with the learned potential PET-MAD choosing the steps (66 atoms): 957 s on 16 vCPUs (Intel Xeon).", "rev-vdW-DF2 relaxation of a slab in our DFT code (64 atoms): 82 s on 16 vCPUs (Intel Xeon).", "rev-vdW-DF2 single point on a slab in our DFT code, with a search for lower electronic states, 3 runs (64 to 66 atoms): 138 to 294 s each on 16 vCPUs (Intel Xeon).", "r²SCAN+rVV10 single point on a slab in our DFT code, with a search for lower electronic states, 2 runs (64 to 66 atoms): 241 to 735 s each on 16 vCPUs (AMD EPYC, Intel Xeon).", "optB88-vdW single point on a slab in our DFT code, with a search for lower electronic states, 2 runs (64 to 66 atoms): 162 to 277 s each on 16 vCPUs (AMD EPYC, Intel Xeon).", "RPBE single point on a slab in our DFT code, with a search for lower electronic states, 2 runs (64 to 66 atoms): 124 to 332 s each on 16 vCPUs (AMD EPYC, Intel Xeon).", "searches for saddles and their ends with a learned potential, and not DFT (66 atoms): 12 s on one shared H100.", "rev-vdW-DF2 force constants of an adsorbate by finite differences in our DFT code (66 atoms): 897 s on 16 vCPUs (Intel Xeon)."]}